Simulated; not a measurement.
{"formula": "Ti2VSb", "space_group": "P4_2/mmc", "property": "electric field gradients and quadrupole couplings", "method": {"name": "r²SCAN", "program": "dft", "known_error": "In our tests on 74 crystals, none a known magnet or with a U, 83 quadrupole couplings lay typically 10% from the measured ones, but small ones can be far off, and in four salts with nearly degenerate d orbitals Fe's Mössbauer splittings were mostly 1.6 to 3 times too large."}, "notes": ["The gradients are for atoms at rest. Vzz is the tensor's principal value of largest size. A coupling is the size of eQVzz/h, for the isotope's tabulated quadrupole moment Q (Stone, IAEA, INDC(NDS)-0833, 2021).", "Spin–orbit coupling is left out, which can move the gradients at and beside Sb. In our tests it moved some heavy elements' by next to nothing, and Bi's in Bi₂Se₃ by over half.", "The gradients are those of the magnetic state, whose order, uneven filling of the orbitals or slight distortion can give a site a gradient or an asymmetry that the structure's symmetry forbids. Where it makes a site's atoms differ, the largest is given. An NQR line leaves out the hyperfine field of that order, which would split it.", "The remaining notes are on the crystal's structure and ground state.", "r²SCAN can give a metal moments that are too large, or that the real one lacks, and can choose the wrong order."], "caution": "Some of these results are doubtful; see the notes after them.", "structure": {"cell": {"a": 5.12, "c": 5.175}, "sites": [["Ti", "4j", 0.2518, 0, 0], ["V", "2f", 0.5, 0.5, 0.25], ["Sb", "2c", 0, 0.5, 0]], "relaxed_in": "r²SCAN", "starting_structure": "a calculated one from the Open Quantum Materials Database"}, "values": {"sites": {"Ti": {"Vzz_1e21_V_per_m2": 0.41, "asymmetry": 0.6, "isotope": "49Ti", "quadrupole_coupling_size_MHz": 2.42, "highest_NQR_line_MHz": 0.499}, "V": {"Vzz_1e21_V_per_m2": -1.84, "asymmetry": 0.0, "isotope": "51V", "quadrupole_coupling_size_MHz": 2.32, "highest_NQR_line_MHz": 0.497}, "Sb": {"Vzz_1e21_V_per_m2": -4.94, "asymmetry": 0.93, "Vzz_axis": "at right angles to c", "isotope": "121Sb", "quadrupole_coupling_size_MHz": 64.9, "highest_NQR_line_MHz": 17.3}}}, "ground_state": {"method": "r²SCAN", "program": "dft", "energy_above_hull_meV_per_atom": 34, "magnetic_order": "antiferromagnetic"}, "notes_on_the_results": {"notes": ["By Löwdin's projections, Sb's p orbital along the axis of Vzz holds 1.32 electrons, and the two across it 1.30 each on average. These counts move charge from anions to cations, so they compare only between sites with like neighbours, and to about 0.03 electron. In our tests an imbalance of under 0.2 electron followed the gradient poorly.", "At Ti and V, a coarser mesh of k-points may change the gradient by up to a quarter, or by 0.04 × 10²¹ V/m² where it is small.", "Where the asymmetry is near 1, Vzz's sign and axis say little."]}, "run_times": {"this_property": ["r²SCAN single point with electric field gradients, 2 runs (16 atoms, spin-polarised): 22 s (320 k-points) and 28 s (686 k-points) on 16 vCPUs (AMD EPYC).", "r²SCAN single point (16 atoms, 320 k-points, spin-polarised): 29 s on 16 vCPUs (Intel Xeon).", "Together these used 21 vCPU-minutes."]}}